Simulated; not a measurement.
{"material": "amorphous Zr₀.₆Hf₀.₄O₂ on monolayer MoS₂", "family": "amorphous insulators on monolayer channels", "design": {"channel": "MoS2", "host": "Zr", "guest": "Hf", "share": 0.4, "nitrogen": 0}, "what": "one cell of amorphous Zr₀.₆Hf₀.₄O₂", "formula": "Hf13Zr20O66", "method": "Quenched from the melt with the learned potential PET-MAD, which also gave the vibrations, and relaxed with its cell in r²SCAN (our DFT code). The gap with vibrations is from one snapshot, so its difference from the gap at rest is noisy. A gap is at Γ. It passes over one filled level for every 20 anions, and up to as many empty ones that are spread over fewer than ten atoms. The optical permittivity is from r²SCAN in VASP.", "check_against_measurements": {"summary": "This method failed its check, against 20 barriers for holes by photoemission on MoS₂ and WS₂ of one or more layers. A change of insulator was 1.31 eV off (root mean square), where 0.5 was allowed and predicting no change gives 1.28. The values were 1.0 eV off, and the worst, one each of TiO₂ and ZnO, 2.5 eV. Three changes of channel on silica were 0.95 eV off, against 0.57. Six conduction edges by internal photoemission were from 0.4 eV too low to 1.4 eV too high. These figures are from before hydrogen was tethered to the anions in the melt. The channel's gap, which the barrier for electrons subtracts, is unchecked, as are the density, the permittivity and the bonds.", "properties": {}}, "caveats": ["By our own rule, a cell is partly crystallised if its cations' strongest Bragg peak is over half a perfect crystal's. Glassy ones have 0.15 to 0.4 of it, and some lie between.", "The hybrid's gaps of these glasses can miss those of real films by about 2 eV either way. Silica's is 9.9 eV against a measured 8.9 (Afanas'ev and Stesmans, 2000)."], "quench_ps": 14.1, "partly_crystallised": false, "density_g_cm3": 7.058, "optical_permittivity_zz": 4.584, "gap_ev": {"r2scan": 4.411, "hse06": 5.228, "dielectric_dependent_pbe0": 5.691, "dielectric_dependent_pbe0_with_vibrations": 5.568}, "cations": {"Hf": {"anions_around": 6.846, "median_bond_angstrom": 2.13}, "Zr": {"anions_around": 6.8, "median_bond_angstrom": 2.131}}, "largest_force_left_ev_angstrom": 0.046, "structure_from_learned_potential": {"lattice_angstrom": [[10.738, 0.0, 0.0], [0.0, 10.738, 0.0], [0.0, 0.0, 10.738]], "sites_fractional": [["O", 0.2919, 0.2989, 0.2844], ["Hf", 0.7843, 0.5895, 0.9834], ["Zr", 0.3274, 0.6858, 0.9891], ["O", 0.1474, 0.914, 0.6689], ["O", 0.3155, 0.2777, 0.0322], ["O", 0.1335, 0.5757, 0.3176], ["O", 0.4114, 0.5127, 0.9284], ["Hf", 0.4891, 0.9659, 0.415], ["O", 0.175, 0.7934, 0.0515], ["O", 0.3853, 0.6422, 0.6696], ["Zr", 0.1198, 0.1947, 0.3517], ["O", 0.6966, 0.932, 0.0706], ["O", 0.8463, 0.5736, 0.7986], ["O", 0.6739, 0.8743, 0.3034], ["O", 0.9739, 0.5953, 0.0008], ["Zr", 0.9909, 0.4987, 0.4263], ["O", 0.792, 0.4303, 0.075], ["O", 0.8176, 0.3703, 0.2914], ["Zr", 0.8351, 0.7221, 0.6747], ["O", 0.6035, 0.0373, 0.5528], ["O", 0.5161, 0.1335, 0.0215], ["Zr", 0.9128, 0.2903, 0.1331], ["O", 0.9186, 0.3595, 0.7802], ["O", 0.4049, 0.1894, 0.5748], ["Zr", 0.7842, 0.7299, 0.3758], ["O", 0.035, 0.6937, 0.723], ["O", 0.7193, 0.8055, 0.5439], ["O", 0.9902, 0.1091, 0.213], ["Zr", 0.421, 0.3239, 0.435], ["O", 0.1761, 0.3594, 0.7913], ["Hf", 0.2396, 0.0832, 0.6067], ["Zr", 0.2223, 0.741, 0.6982], ["O", 0.3305, 0.9655, 0.4977], ["O", 0.1409, 0.8207, 0.2892], ["O", 0.5687, 0.0159, 0.8084], ["O", 0.3209, 0.0877, 0.7841], ["O", 0.647, 0.6018, 0.3758], ["Zr", 0.3405, 0.4616, 0.7567], ["O", 0.9515, 0.8613, 0.1379], ["O", 0.4871, 0.8122, 0.9833], ["O", 0.4006, 0.6993, 0.1748], ["Zr", 0.7672, 0.2814, 0.4571], ["Hf", 0.5156, 0.6036, 0.5331], ["O", 0.4727, 0.1494, 0.345], ["O", 0.0927, 0.0446, 0.4679], ["Zr", 0.3934, 0.1379, 0.1737], ["Hf", 0.4122, 0.9702, 0.905], ["O", 0.2045, 0.5667, 0.0911], ["Zr", 0.0362, 0.5225, 0.8084], ["Zr", 0.3012, 0.6837, 0.3439], ["O", 0.2237, 0.0737, 0.2434], ["Zr", 0.2069, 0.391, 0.1353], ["O", 0.0704, 0.3014, 0.0187], ["O", 0.3085, 0.8268, 0.8441], ["Zr", 0.8231, 0.9925, 0.2105], ["O", 0.0701, 0.4736, 0.6009], ["O", 0.2016, 0.7293, 0.5082], ["O", 0.923, 0.9034, 0.6198], ["O", 0.6743, 0.6499, 0.1262], ["O", 0.6612, 0.254, 0.8542], ["Zr", 0.7, 0.0786, 0.9417], ["Hf", 0.666, 0.4706, 0.2372], ["O", 0.6506, 0.2918, 0.6165], ["Zr", 0.7877, 0.9985, 0.5198], ["O", 0.531, 0.3847, 0.1469], ["Hf", 0.5615, 0.8097, 0.1538], ["O", 0.0655, 0.0329, 0.9546], ["Zr", 0.0663, 0.8603, 0.476], ["Hf", 0.0135, 0.2846, 0.6334], ["O", 0.8345, 0.4347, 0.5533], ["Hf", 0.1227, 0.9601, 0.1273], ["Hf", 0.9747, 0.9561, 0.7997], ["Hf", 0.738, 0.42, 0.73], ["O", 0.3881, 0.526, 0.3917], ["O", 0.4527, 0.9516, 0.2216], ["O", 0.0847, 0.1367, 0.7333], ["O", 0.8965, 0.8997, 0.3786], ["Hf", 0.0524, 0.6815, 0.1618], ["O", 0.2133, 0.5982, 0.8361], ["O", 0.9762, 0.2957, 0.4447], ["Zr", 0.1825, 0.1822, 0.9015], ["O", 0.434, 0.3027, 0.8031], ["O", 0.9297, 0.6781, 0.4988], ["O", 0.2851, 0.0378, 0.0257], ["O", 0.6504, 0.4885, 0.8911], ["Hf", 0.5381, 0.1721, 0.7003], ["O", 0.8411, 0.0713, 0.8273], ["O", 0.0576, 0.3553, 0.2461], ["O", 0.5988, 0.3625, 0.3866], ["O", 0.4564, 0.765, 0.4326], ["O", 0.191, 0.2515, 0.524], ["O", 0.7895, 0.1554, 0.0941], ["O", 0.8489, 0.8184, 0.8358], ["Zr", 0.5267, 0.3511, 0.9633], ["O", 0.6646, 0.586, 0.6483], ["O", 0.8997, 0.6177, 0.2682], ["O", 0.8573, 0.1604, 0.5894], ["O", 0.4425, 0.4328, 0.5945], ["O", 0.769, 0.1087, 0.3607]]}, "structure_after_r2scan": {"lattice_angstrom": [[10.753, -0.233, 0.261], [-0.233, 10.612, -0.071], [0.261, -0.071, 10.734]], "sites_fractional": [["O", 0.2916, 0.3015, 0.2828], ["Hf", 0.7907, 0.6186, 0.9684], ["Zr", 0.3256, 0.6897, 0.9839], ["O", 0.1423, 0.9164, 0.672], ["O", 0.3217, 0.2846, 0.0305], ["O", 0.1428, 0.5696, 0.3085], ["O", 0.4124, 0.5216, 0.9273], ["Hf", 0.4839, 0.9718, 0.4124], ["O", 0.1764, 0.7964, 0.0546], ["O", 0.3918, 0.6543, 0.664], ["Zr", 0.1174, 0.1945, 0.3509], ["O", 0.6954, 0.9359, 0.0692], ["O", 0.8546, 0.5616, 0.7864], ["O", 0.6778, 0.8708, 0.2985], ["O", 0.9743, 0.603, 0.993], ["Zr", 0.9906, 0.4943, 0.4276], ["O", 0.7995, 0.4389, 0.0723], ["O", 0.8198, 0.3676, 0.2911], ["Zr", 0.8247, 0.7082, 0.6676], ["O", 0.5969, 0.0318, 0.5538], ["O", 0.5137, 0.1313, 0.0207], ["Zr", 0.9108, 0.3046, 0.1266], ["O", 0.9179, 0.3489, 0.7819], ["O", 0.406, 0.1904, 0.5724], ["Zr", 0.7924, 0.7331, 0.3646], ["O", 0.0361, 0.7094, 0.7383], ["O", 0.7102, 0.7913, 0.5397], ["O", 0.9949, 0.101, 0.2134], ["Zr", 0.4191, 0.3282, 0.4341], ["O", 0.1823, 0.3611, 0.7885], ["Hf", 0.2382, 0.0881, 0.6062], ["Zr", 0.2263, 0.7481, 0.6947], ["O", 0.3203, 0.9616, 0.4948], ["O", 0.1287, 0.8201, 0.2926], ["O", 0.5715, 0.0169, 0.8079], ["O", 0.3289, 0.0893, 0.7819], ["O", 0.6522, 0.602, 0.3724], ["Zr", 0.3468, 0.4681, 0.7544], ["O", 0.942, 0.8509, 0.1436], ["O", 0.4834, 0.8201, 0.9858], ["O", 0.3941, 0.6929, 0.1714], ["Zr", 0.7611, 0.2798, 0.4569], ["Hf", 0.5273, 0.6147, 0.5317], ["O", 0.4698, 0.1551, 0.342], ["O", 0.0866, 0.0496, 0.4783], ["Zr", 0.3916, 0.1436, 0.175], ["Hf", 0.4122, 0.9759, 0.9096], ["O", 0.1935, 0.5642, 0.0744], ["Zr", 0.0397, 0.52, 0.8048], ["Zr", 0.3058, 0.6805, 0.3483], ["O", 0.2247, 0.0676, 0.2522], ["Zr", 0.2117, 0.3963, 0.1376], ["O", 0.0779, 0.3012, 0.018], ["O", 0.3104, 0.8312, 0.8426], ["Zr", 0.8225, 0.9946, 0.2089], ["O", 0.0656, 0.4747, 0.6045], ["O", 0.1962, 0.7273, 0.5079], ["O", 0.9093, 0.8957, 0.6315], ["O", 0.6795, 0.6546, 0.1265], ["O", 0.6624, 0.2568, 0.8544], ["Zr", 0.7019, 0.0823, 0.941], ["Hf", 0.6752, 0.4701, 0.2312], ["O", 0.6451, 0.2916, 0.6166], ["Zr", 0.7825, 0.994, 0.5281], ["O", 0.5341, 0.3816, 0.1488], ["Hf", 0.5602, 0.8097, 0.1532], ["O", 0.0665, 0.0207, 0.9516], ["Zr", 0.0639, 0.8597, 0.4791], ["Hf", 0.0119, 0.2749, 0.6351], ["O", 0.8318, 0.4377, 0.5507], ["Hf", 0.1191, 0.9617, 0.1323], ["Hf", 0.9763, 0.9245, 0.8089], ["Hf", 0.7384, 0.4117, 0.7357], ["O", 0.392, 0.5291, 0.3948], ["O", 0.4546, 0.9525, 0.2222], ["O", 0.0882, 0.1376, 0.7364], ["O", 0.8954, 0.9051, 0.3875], ["Hf", 0.0557, 0.6768, 0.1608], ["O", 0.2163, 0.6021, 0.8273], ["O", 0.9747, 0.2926, 0.4479], ["Zr", 0.1821, 0.182, 0.9012], ["O", 0.4402, 0.3118, 0.8007], ["O", 0.9312, 0.6803, 0.4975], ["O", 0.2784, 0.0454, 0.0283], ["O", 0.6547, 0.496, 0.8964], ["Hf", 0.529, 0.1685, 0.7018], ["O", 0.8452, 0.0433, 0.8346], ["O", 0.0567, 0.3531, 0.245], ["O", 0.6018, 0.3629, 0.3863], ["O", 0.4624, 0.7715, 0.425], ["O", 0.1957, 0.2566, 0.5196], ["O", 0.7969, 0.1571, 0.0929], ["O", 0.8284, 0.785, 0.8546], ["Zr", 0.5235, 0.3599, 0.9635], ["O", 0.6638, 0.5822, 0.6564], ["O", 0.9046, 0.6062, 0.2724], ["O", 0.848, 0.1595, 0.5973], ["O", 0.4492, 0.4399, 0.5914], ["O", 0.7663, 0.1048, 0.3662]]}, "run_times": ["r²SCAN and HSE06 on the channel in our DFT code, 2 runs (3 to 12 atoms): 8 to 30 s each on 16 vCPUs (AMD EPYC, Intel Xeon).", "melt, quench and vibrations of the glass with PET-MAD, 6 runs (99 atoms): 1,718 to 1,877 s each on 4 vCPUs (AMD EPYC).", "r²SCAN relaxation of the glass in our DFT code, 6 runs (99 atoms): 141 to 843 s each on 16 vCPUs (AMD EPYC, Intel Xeon).", "levels of the glass in our DFT code, once with HSE06 and twice with dielectric-dependent PBE0, 6 runs (99 atoms): 269 to 452 s each on 16 vCPUs (AMD EPYC).", "melt and quench of the film with PET-MAD, 16 runs (117 atoms): 1,356 to 2,166 s each on 4 vCPUs (AMD EPYC).", "relaxation of the sheet on the film with PET-MAD and D3, 16 runs (153 atoms): 486 to 615 s each on 4 vCPUs (AMD EPYC).", "r²SCAN+rVV10 relaxation of the stack in our DFT code, 16 runs (153 atoms): 66 to 171 s each on 16 vCPUs (AMD EPYC, Intel Xeon)."]}